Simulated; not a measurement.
{"formula": "K2LiAlF6", "space_group": "R-3m", "property": "effective masses", "method": {"name": "r²SCAN without spin–orbit coupling or phonons, as the bare bands' conductivity masses, averaged over each edge's carriers at 300 K", "program": "The DFT code and BoltzTraP2 26.3.1", "known_error": "We have no test on bands as narrow as its holes', whose masses depend strongly on the functional, and whose real carriers often hop as small polarons, while in our tests the electrons' masses of 12 semiconductors were 8% off HSE06's."}, "notes": ["A carrier's mass is the harmonic mean over directions.", "The distance to the next band is the least at one k-point, among the states within 0.1 eV of the edge.", "A density-of-states mass gives the effective density of states at 300 K, and can lie under the conductivity mass where a band isn't parabolic.", "The remaining notes are on the crystal's structure and ground state.", "The gap of a halide in r²SCAN is typically 25 to 35% too narrow, by our tests."], "structure": {"cell": {"a": 5.588, "c": 27.417}, "sites": [["K", "6c", 0, 0, 0.1276], ["K", "6c", 0, 0, 0.2814], ["Li", "6c", 0, 0, 0.4033], ["Al", "3a", 0, 0, 0], ["Al", "3b", 0, 0, 0.5], ["F", "18h", 0.1493, 0.8507, 0.4606], ["F", "18h", 0.1542, 0.8458, 0.0379]], "relaxed_in": "r²SCAN", "starting_structure": "a measured one from the Crystallography Open Database"}, "values": {"electron_mass_mₑ": 0.57, "electron_masses_by_direction_mₑ": {"in the ab plane": 0.57, "along c": 0.58}, "electron_density_of_states_mass_mₑ": 0.57, "effective_density_of_conduction_states_at_300_K_per_cm3": 1.1e+19, "conduction_bottom_at": "Γ", "distance_to_the_next_conduction_band_eV": 1.65, "hole_mass_mₑ": 8.8, "hole_masses_by_direction_mₑ": {"in the ab plane": 6.3, "along c": 41}, "hole_density_of_states_mass_mₑ": 6.6, "effective_density_of_valence_states_at_300_K_per_cm3": 4.2e+20, "valence_top_at": "Γ", "distance_to_the_next_valence_band_eV": 0.04}, "ground_state": {"method": "r²SCAN", "program": "dft", "energy_above_hull_meV_per_atom": 5, "magnetic_order": "none"}, "notes_on_the_results": {"notes": ["The remaining notes are on the crystal's structure and ground state.", "The crystal lies 5 meV per atom above another structure of this formula, a measured one (COD 6000427) in space group Fm-3m."]}, "run_times": {"this_property": ["r²SCAN single point with band energies (20 atoms, 32 k-points, bands at 35 k-points): 12 s on 4 vCPUs (AMD EPYC).", "r²SCAN single point with band energies, 4 runs (20 atoms, 32 k-points): from 8 s (bands at 64 k-points) to 19 s (bands at 320 k-points) on 16 vCPUs (AMD EPYC), summing to 54 s.", "BoltzTraP2, band interpolation and Boltzmann transport (20 atoms, 10 bands, 229 irreducible k-points): 6 s on 4 vCPUs (Intel Xeon).", "Together these used 16 vCPU-minutes."]}}